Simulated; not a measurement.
{"formula": "RbBa2P5O15", "space_group": "Pc", "property": "the gap and the moments in a hybrid functional", "method": {"name": "a hybrid functional, starting from the crystal as relaxed in r²SCAN", "program": "dft", "settings": {"hybrid": "B3LYP"}, "run_in": "B3LYP", "as_run": ["The DFT code calculated the crystal as relaxed in r²SCAN, with no atom moved, in B3LYP, which has 20% exact exchange at every range, with parameters fitted to molecules."], "in_general": "Bands and any moments are made self-consistent in the hybrid from the ground state's magnetic order, with atoms held and without spin–orbit coupling. The less a crystal screens, the more exact exchange it needs. In our tests against 125 nonmagnetic solids' measured gaps, HSE06 was mostly nearer where PBE0 gave under 5 eV, which averaged 0.5 too wide. PBE0 was nearer above. Beyond 6.5 eV both fell short. The DFT code gives the levels and the moments, and our own scripts find the band edges among them."}, "notes": ["The DFT code calculated the crystal as relaxed in r²SCAN, with no atom moved, in B3LYP, which has 20% exact exchange at every range, with parameters fitted to molecules."], "structure": {"cell": {"a": 8.716, "b": 7.334, "c": 13.935, "beta": 128.48}, "sites": [["Rb", "2a", 0, 0.1412, 0.0004], ["Ba", "2a", 0.1829, 0.3402, 0.3788], ["Ba", "2a", 0.5922, 0.3707, 0.2904], ["P", "2a", 0.0921, 0.3933, 0.6082], ["P", "2a", 0.3924, 0.158, 0.985], ["P", "2a", 0.4161, 0.152, 0.7836], ["P", "2a", 0.7601, 0.3456, 0.6195], ["P", "2a", 0.8058, 0.0494, 0.1866], ["O", "2a", 0.1987, 0.455, 0.1986], ["O", "2a", 0.2353, 0.2242, 0.646], ["O", "2a", 0.2953, 0.013, 0.4789], ["O", "2a", 0.3289, 0.2117, 0.8533], ["O", "2a", 0.361, 0.3239, 0.0338], ["O", "2a", 0.4242, 0.049, 0.2773], ["O", "2a", 0.5777, 0.3591, 0.4899], ["O", "2a", 0.5896, 0.2674, 0.8291], ["O", "2a", 0.621, 0.1231, 0.0555], ["O", "2a", 0.7587, 0.1634, 0.6816], ["O", "2a", 0.8112, 0.1244, 0.2882], ["O", "2a", 0.8167, 0.4961, 0.7075], ["O", "2a", 0.9364, 0.2987, 0.616], ["O", "2a", 0.979, 0.0825, 0.1922], ["O", "2a", 0.9947, 0.435, 0.4769]], "relaxed_in": "r²SCAN", "starting_structure": "a measured one from the Crystallography Open Database"}, "values": {"band_gap_by_B3LYP_in_eV": 7.42}, "notes_on_the_results": {"notes": ["Band gap (B3LYP): 7.42 eV, indirect, from the zone-boundary point k = (0.5, 0.5, 0) to Γ. The least direct gap is 7.46 eV, at Γ. r²SCAN's own gap is 6.00 eV, and its least direct gap is 6.03 eV. Here k is in the reciprocal axes of the conventional cell."]}, "run_times": {"this_calculation": ["B3LYP single point with band energies (46 atoms, 8 k-points, bands at 5 k-points): 1.7 min on 16 vCPUs (AMD EPYC)."]}}